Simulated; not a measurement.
{"material": "amorphous Se", "nominal_atomic_percent": {"Se": 100.0}, "how_its_cells_were_made": "A learned potential (a NEP) cooled 6 melts of about 100 atoms (starting temperature 1200 K) at 0.7 K/ps, under 0.3 GPa, and another, PET-MAD, annealed them. VASP, in r²SCAN+rVV10 without spin, then relaxed each glass's atoms and volume at 0 K. The melts were cooled under a load, which was chosen to bring six trial glasses near their measured densities. So fast a quench leaves more disorder than a real glass has, and the composition may really crystallise or unmix.", "cell": "Number 6 of 6. One cell's values scatter about the glass's.", "atoms_in_the_cell": {"Se": 100}, "structure": {"method": "A learned potential's quench, last relaxed in r²SCAN+rVV10 by our DFT code.", "cubic_cell_side_angstrom": 14.693, "positions_angstrom": {"Se": [[0.5, 7.3, 9.15], [10.28, 5.86, 9.66], [9.77, 8.04, 3.35], [6.37, 13.58, 6.27], [12.92, 4.93, 7.73], [9.29, 2.98, 12.41], [10.3, 2.45, 8.91], [14.39, 11.68, 10.25], [4.14, 10.56, 1.98], [13.66, 7.21, 7.42], [2.02, 10.11, 2.87], [7.23, 2.23, 6.89], [12.61, 11.08, 1.13], [8.67, 11.69, 3.4], [12.61, 12.41, 4.49], [6.5, 12.05, 10.81], [6.44, 7.97, 0.23], [11.45, 3.72, 13.08], [2.22, 7.61, 14.08], [3.94, 8.36, 9.66], [13.14, 13.72, 9.89], [6.06, 4.7, 4.26], [1.35, 10.6, 6.73], [4.29, 6.87, 6.76], [10.6, 0.47, 5.81], [5.77, 2.32, 1.93], [13.76, 7.21, 1.07], [1.47, 3.3, 0.86], [8.0, 3.72, 5.23], [11.69, 0.68, 0.61], [12.31, 14.32, 11.95], [13.65, 1.06, 1.84], [1.82, 12.58, 13.21], [0.48, 2.21, 9.34], [5.82, 6.9, 4.89], [4.88, 9.93, 8.18], [13.7, 3.12, 10.91], [1.44, 0.36, 10.51], [3.3, 4.59, 9.97], [9.09, 0.78, 13.26], [4.13, 12.87, 1.45], [10.21, 11.27, 9.46], [2.48, 9.66, 10.98], [0.29, 8.91, 0.08], [6.98, 10.53, 9.08], [11.28, 4.95, 1.86], [3.67, 3.49, 7.92], [13.15, 10.38, 3.26], [12.96, 10.25, 11.37], [0.14, 4.9, 11.97], [7.41, 10.39, 4.83], [9.15, 1.44, 3.08], [4.57, 1.44, 0.12], [5.46, 5.27, 10.53], [11.52, 9.3, 9.78], [9.33, 5.78, 2.83], [4.75, 0.22, 9.02], [6.89, 4.67, 13.89], [8.91, 6.11, 7.77], [5.92, 0.28, 4.41], [12.99, 3.02, 4.54], [12.65, 11.83, 6.7], [8.03, 12.29, 14.34], [2.12, 0.08, 4.6], [14.58, 7.02, 3.3], [2.83, 5.11, 6.42], [6.78, 14.23, 9.94], [3.98, 1.49, 4.96], [2.54, 9.43, 5.08], [1.41, 14.3, 6.78], [5.45, 11.62, 5.39], [9.37, 8.33, 7.1], [6.65, 8.77, 12.7], [11.68, 4.48, 5.82], [10.79, 9.74, 0.19], [2.62, 12.43, 7.53], [4.09, 12.86, 13.81], [3.63, 0.93, 11.02], [11.01, 5.64, 14.29], [10.16, 11.34, 13.38], [0.81, 14.58, 13.8], [10.18, 14.29, 2.02], [9.89, 14.05, 11.58], [7.98, 3.06, 8.92], [2.2, 4.05, 2.96], [2.11, 6.39, 2.96], [8.79, 6.09, 11.45], [10.25, 11.6, 7.17], [8.06, 2.63, 1.35], [12.89, 0.98, 5.71], [7.6, 10.89, 1.35], [5.97, 3.52, 12.08], [10.26, 0.28, 8.13], [3.32, 3.31, 14.09], [5.13, 6.03, 0.06], [13.97, 6.92, 11.15], [8.88, 8.39, 12.19], [0.36, 13.96, 1.4], [3.32, 9.44, 13.17], [10.95, 8.18, 5.37]]}}, "density": {"method": "The volume that VASP's r²SCAN+rVV10 gave after the learned potential's quench.", "known_error": "It was about 4% under the measured density in 32 chalcogenide glasses and films.", "g_per_cm3": 4.13}, "thermal_conductivity": {"method": "Calculated by the harmonic theory of Allen and Feldman, in r²SCAN+rVV10 without spin, by our plane-wave PAW DFT code. That relaxed the cell's atoms again at its volume, to 0.003 eV/Å, and found its force constants by perturbation theory, at 300 eV and Γ. They were interpolated to 4×4×4 wavevectors, with the long-ranged forces of the Born charges. A mode's diffusivity sums its couplings to the others by the heat flux, and we gave that sum's delta function a Gaussian's standard deviation of 0.33 meV, which is four spacings of the lower half of the modes. The modes have Bose–Einstein statistics, and the structure is frozen at every temperature. Anharmonicity, the long free paths of sound waves, any electrons' heat and a film's interfaces are left out.", "known_error": "It usually reads low, and it failed its check on changes. For about 35 chalcogenide glasses and films at room temperature, it gave a median of about 0.75 of the measured value, and 0.6 to 1.15 for eight in ten. Most bulk selenides read about 0.7, as did Ge₂Sb₂Te₅, the best-measured film, while one laboratory's films and two Te-rich glasses mostly read high. It followed the changes among bulk Ge–Ga–Se glasses, but among like tellurides it did worse than assuming none. Other temperatures are unchecked, and many such glasses soften or crystallise below 600 K.", "at_300_k_w_per_m_k": 0.121, "along_x_y_and_z_at_300_k_w_per_m_k": [0.113, 0.125, 0.123], "by_temperature_w_per_m_k": {"100 K": 0.112, "150 K": 0.117, "200 K": 0.119, "250 K": 0.12, "300 K": 0.121, "400 K": 0.121, "500 K": 0.122, "600 K": 0.122}}, "dielectric_response": {"method": "Perturbation theory in r²SCAN+rVV10 by our DFT code, on one shifted k-point, with the ions' part from the harmonic modes at Γ. One soft mode can dominate that part in a cell.", "known_error": "These weren't checked against measurements, and defect levels in a quenched cell's gap can inflate them. In 99 chalcogenide cells the electronic constant was a median 6% above that of a method in VASP, and the static one 9%.", "electronic_dielectric_constant": 6.87, "static_dielectric_constant": 7.8, "mean_born_charges_e": {"Se": 0.0}}, "run_times": ["r²SCAN+rVV10 relaxation, perturbation theory with a field and Allen–Feldman sums in our DFT code (100 atoms): 1,787 s on 16 vCPUs (AMD EPYC)."]}